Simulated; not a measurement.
{"formula": "Fr2NpO3", "space_group": "Cmc2_1", "property": "relaxed structure and formation energy", "method": {"name": "r²SCAN+rVV10", "program": "dft", "known_error": "On compounds of Pa to Cm in our tests, with or without rVV10, it missed over 50 measured formation enthalpies by 0.07 to 0.08 eV per atom and 147 volumes by 2.2% on average."}, "notes": ["DFT took every step of the relaxation. No distortion of lower symmetry was looked for, except any that an order of spins or orbitals brings, so the crystal may be unstable against one.", "The values with spin–orbit coupling rest on a further run, with no atom moved and the spins started along c. All the others leave it out. With Pa to Cm we haven't tested the coupling's effect on the formation energy against measurement, and it can differ much between functionals and between programs.", "The hull is built from a list of measured and predicted phases of these elements, in the same method. Most of those were relaxed by a learned potential and then loosely by DFT, which in a few left the potential's cell as it was.", "A label such as O1 counts that element's sites, in the structure's order.", "The formation energy is relative to bcc Fr (a calculated form, as the solid has never been made), α-Np and O₂ molecules.", "Our list of phases has no other structure of this formula, so none was compared.", "Nearly all the compounds of Fr from which the hull is built are copies of like elements' compounds, so a missing competing phase is likelier than usual.", "A partly filled 5f shell has several states in r²SCAN, and a calculation can end in one that is up to 0.1 eV per atom above the lowest, with another gap and another ranking of the magnetic orders.", "The moments on neptunium are the spins alone, without the orbital moment, which opposes the spin and is usually as large or larger. The real moments on neptunium, and their order, may be quite different, or they may vanish.", "Francium and neptunium have no stable isotopes, so this crystal is radioactive.", "Its gap is called direct or indirect in the zone of the magnetic cell, which is twice as large as the crystal's primitive cell and folds its bands. r²SCAN puts the filled 5f levels of neptunium too high and the empty ones too low, so the real gap may be much wider than r²SCAN's, as it was by 1.5 to 2 eV in our tests of three dioxides.", "r²SCAN+rVV10 can choose the wrong magnetic order, or give one to a crystal that really has none."], "caution": "Some of these results are doubtful; see the notes after them.", "structure": {"cell": {"a": 11.718, "b": 7.734, "c": 6.463}, "sites": [["Fr", "8b", 0.1646, 0.1423, 0], ["Np", "4a", 0, 0.4145, 0.4768], ["O", "4a", 0, 0.1543, 0.4331], ["O", "8b", 0.1176, 0.4901, 0.7331]], "relaxed_in": "r²SCAN+rVV10", "before_relaxation": {"source": "a guess, made by putting other elements into another crystal's structure, with its cell estimated from like compounds, by learned potentials and a fit to DFT's volumes", "space_group": "Cmc2_1", "cell": {"a": 11.858, "b": 7.825, "c": 6.578}, "sites": [["Fr", "8b", 0.1635, 0.1383, 0], ["Np", "4a", 0, 0.4165, 0.4631], ["O", "4a", 0, 0.1546, 0.4158], ["O", "8b", 0.1193, 0.4889, 0.7215]]}}, "values": {"formation_energy_eV_per_atom": -2.485, "energy_above_hull_meV_per_atom": 13, "band_gap_eV": 0.81, "gap_is_direct": false, "least_direct_gap_eV": 0.92, "density_g_per_cm3": 8.29, "volume_Å3_per_atom": 24.41, "magnetic_order": "antiferromagnetic", "kind_of_order_is_decided_in_this_method": false, "net_moment_μB_per_formula_unit": 0.0, "formation_energy_with_spin_orbit_eV_per_atom": -2.499, "band_gap_with_spin_orbit_eV": 0.78, "dimensions_of_bonding": 3, "is_polar": true, "nearest_neighbours_Å": {"Np–O": 2.03, "Fr–O": 3.03}, "neighbours": {"Fr": "6 O at 3.03 to 3.40 Å [2 more O at 4.14 to 4.26 Å]", "Np": "5 O (1 at 2.03, 2 at 2.22 and 2 at 2.23 Å) [NpO₅ square pyramid]", "O1": "1 Np at 2.03 Å and 4 Fr (2 at 3.03 and 2 at 3.40 Å)", "O2": "2 Np at 2.22 and 2.23 Å (103° apart) and 4 Fr at 3.14 to 3.30 Å"}, "shortest_distances_of_other_pairs_Å": {"Np–Np": 3.49, "Fr–Fr": 3.86, "Fr–Np": 3.94}, "lowest_mixture_of_other_formulas": [{"formula": "Fr2NpO4", "space_group": "I4/mmm", "share_of_atoms": 0.583, "formation_energy_eV_per_atom": -2.694, "structure_is_by_analogy": true}, {"formula": "NpO2", "space_group": "Fm-3m", "share_of_atoms": 0.25, "formation_energy_eV_per_atom": -3.705, "structure_is_from": "the Materials Project"}, {"formula": "Fr", "share_of_atoms": 0.167}], "energy_above_that_mixture_meV_per_atom": 13}, "notes_on_the_results": {"notes": ["Through its 5 O, Np shares edges with 2 Np. That count leaves out Fr.", "The relaxed crystal is itself among the listed phases, one built by analogy with a form of Cs₂NpO₃.", "The magnetic order is undecided, since the lowest states are too close to rank with confidence.", "In its magnetic order, a distortion strains the crystal by up to 0.7% and shifts atoms by up to 0.06 Å, which is averaged out in the structure that is given."]}, "run_times": {"relaxation_and_ground_state": ["r²SCAN+rVV10 single point, 6 runs (12 atoms): from 44 s (48 k-points, light settings) to 1.9 min (36 k-points, spin-polarised) on 4 vCPUs (Intel Xeon), summing to 9.2 min.", "r²SCAN+rVV10 single point, 14 runs (spin-polarised): from 33 s to 5.9 min (both of those: 24 atoms, 24 k-points, light settings) on 16 vCPUs, summing to 28 min.", "r²SCAN+rVV10 relaxation, 3 runs (spin-polarised): from 2.8 min (12 atoms, 72 k-points, 9 steps) to 7.5 min (24 atoms, 36 k-points, 11 steps) on 16 vCPUs, summing to 15 min.", "r²SCAN+rVV10 single point with band energies, 3 runs (24 atoms, spin-polarised): from 2.0 min (72 k-points, bands at 23 k-points) to 8.2 min (72 k-points, bands at 92 k-points) on 16 vCPUs, summing to 13 min.", "r²SCAN+rVV10+SOC single point with band energies (24 atoms, 24 k-points, bands at 15 k-points): 21 min on 16 vCPUs (Intel Xeon).", "Together these used 21 vCPU-hours."]}}